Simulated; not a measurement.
{"formula": "Ca2V2O7", "space_group": "P-1", "property": "vacancy", "of": {"defect": "O vacancy", "site": ["O", "2i", 0.0384, 0.9045, 0.63], "charge": 0}, "method": {"name": "r²SCAN supercell, relaxed in a fixed cell", "program": "dft", "known_error": "In 25 pure metals the vacancy's energy was 0.3 eV from the measured one on average and up to 1.1 eV off, and O's in twelve oxides 0.8 eV and up to 1.9; no alloy or metallic compound was checked, and of magnetic compounds only two oxides, whose O vacancies were 0.3 and 0.9 eV too high."}, "notes": ["It is in a supercell of 88 atoms that repeats every 10.2 Å.", "In the compound the chemical potential of O is at most its element's, and wherever it is lower, the vacancy costs less by as much.", "Only the neutral defect was calculated, though in a crystal with a gap a charged one may cost less.", "An element's sites are numbered in the order in which the structure lists them.", "The remaining notes are on the crystal's structure and ground state.", "In our tests on thirteen oxides of pentavalent V, the gap in r²SCAN was from 13% narrower than the measured one to 30% wider, and more often wider."], "structure": {"cell": {"a": 6.661, "b": 6.942, "c": 7.023, "alpha": 85.83, "beta": 63.81, "gamma": 82.68}, "sites": [["Ca", "2i", 0.236, 0.448, 0.2374], ["Ca", "2i", 0.244, 0.841, 0.8293], ["V", "2i", 0.2246, 0.9492, 0.3447], ["V", "2i", 0.3021, 0.3335, 0.7337], ["O", "2i", 0.0384, 0.9045, 0.63], ["O", "2i", 0.1402, 0.1809, 0.9214], ["O", "2i", 0.1555, 0.4465, 0.6036], ["O", "2i", 0.2547, 0.7861, 0.1711], ["O", "2i", 0.3643, 0.5061, 0.8603], ["O", "2i", 0.3886, 0.1294, 0.2379], ["O", "2i", 0.4524, 0.8, 0.4364]], "relaxed_in": "r²SCAN", "starting_structure": "a calculated one from the Materials Project"}, "values": {"formation_energy_with_its_atom_put_in_its_element_eV": 4.04, "the_same_with_no_atom_moved_eV": 4.73, "element_as": "O₂ molecules", "change_of_net_moment_muB": 2.0}, "ground_state": {"method": "r²SCAN", "program": "dft", "energy_above_hull_meV_per_atom": 0, "magnetic_order": "none"}, "notes_on_the_results": {"notes": ["Of the sites that DFT relaxed, the cheapest is O1.", "Relaxing moves the nearest atoms: 2 V by 0.26 Å outwards on average. The distances that shorten by 0.4 Å or more, to under 3.6 Å, are 1 O–O from 3.18 to 2.76 Å and 1 O–O from 3.82 to 2.97 Å. One further O atom moves by 1.1 Å.", "The largest moments of single atoms, up to 0.6 μB, are on 2 V at 1.9 Å and 1 V at 5.7 Å from the empty site. No start put an electron on a chosen atom, so other placements may be lower. The crystal's gap in r²SCAN is 3.23 eV, and the vacancy leaves 1.0 electrons in it, about 2.5 eV above the valence band, and 1.0 electrons in it, about 2.9 eV above the valence band. Further filled levels lie up to about 0.2 eV above the valence band.", "A learned potential (PET-OMat) gave DFT its first guesses, and found no other low minimum by pushing the atoms around this vacancy. Also relaxed: O1 from the undistorted crystal, 0.17 eV higher (its largest move is O's 0.25 Å and its highest filled level lies about 2.5 eV above the valence band); O4, 0.38 eV higher (its largest move is Ca's 0.32 Å and its highest filled level lies about 2.6 eV above the valence band); O6, 0.40 eV higher (its largest move is O's 0.41 Å, its shortest new contact is Ca–O at 2.62 Å and its highest filled level lies about 2.7 eV above the valence band). Further sites were relaxed only with that potential, which puts O7, O2, O5 and O3 higher, though it can misrank them."]}, "run_times": {"this_property": ["The learned potential PET-OMat, relaxations of a supercell with a vacancy (87 atoms, 7 defect positions): 3.8 min on 16 vCPUs (Intel Xeon).", "r²SCAN relaxation in a fixed cell, 14 runs (8 k-points): from 2.6 min (88 atoms, 5 steps) to 30 min (87 atoms, spin-polarised, 13 steps) on 16 vCPUs (AMD EPYC), summing to 3.5 h.", "r²SCAN single point, 23 runs: from 21 s (22 atoms, 72 k-points) to 6.3 min (87 atoms, 18 k-points, spin-polarised) on 16 vCPUs, summing to 73 min.", "r²SCAN single point (22 atoms, 32 k-points): 9 s on 4 vCPUs (AMD EPYC).", "Together these used 76 vCPU-hours.", "Its runs, timed or not, include those on the perfect crystal, but not any shared ones behind its element's energy."]}}